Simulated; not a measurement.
{"formula": "HfNbCN", "space_group": "R3m", "property": "optical response and colour of a metal", "method": {"name": "r²SCAN", "program": "dft", "known_error": "In our tests on 21 metals, its reflectance near 633 nm missed the measured one by 4 percentage points in the median, but by 19 to 28 in copper, TiN and AuAl₂, and in an earlier test by 38 in VN."}, "notes": ["The spectrum is that of independent particles, without local fields or spin–orbit coupling. The free electrons' damping isn't calculated, but taken as 0.1 eV. The transitions between bands are smeared by 0.1 eV, and their lifetimes, which would smooth peaks and dips, are left out.", "A reflectance is a flat surface's at normal incidence, and the colour is that of its mirror reflection in daylight. They and ε are means over polarisations. The film is free-standing and has that mean ε, and the sunlight is AM1.5G. The sphere is far smaller than the wavelength, and a value for a range is a mean over photon energy. The dip is the lowest clear local minimum from 390 to 750 nm, and its place is only rough.", "The lowest plasmon is taken as the first energy at which ε₁ rises through zero with an ε₂ under 2, or under 5 if that zero is sharp. The strongest peak of energy loss can lie far higher. Over 8 eV ε₁ often grazes zero, so the plasmon can be many eV wide, and another zero could have counted. Its energy hasn't been tested against measurement."], "values": {"unscreened_plasma_energy_of_free_electrons_eV": 6.43, "least_unscreened_plasma_energy_over_polarisations_eV": 4.88, "polarisation_of_plasmon_and_onset": "across c", "lowest_plasmon_eV": 18.64, "interband_onset_eV": null, "reflectance_percent": {"450 nm": 28, "550 nm": 63, "633 nm": 71, "650 nm": 72}, "permittivity_at_633_nm": {"ε1": -11, "ε2": 13}, "dip_in_reflectance": {"wavelength_nm": 420, "reflectance_percent": 26}, "interband_ε2": {"0.5 eV": 45, "0.75 eV": 24, "1 eV": 8.8, "1.25 eV": 4.5, "1.5 eV": 15, "2 eV": 12, "3 eV": 5.3, "5 eV": 9.6}, "plasmonic_quality_−ε1/ε2_at_633_nm": 0.85, "colour_CIELAB": {"L*": 83, "a*": -1, "b*": 34, "C*": 34}, "sunlight_absorbed_by_an_opaque_piece_percent": 35, "daylight_through_a_10_nm_film_percent": 44, "width_of_hyperbolic_range_eV": 0.43, "absorption_of_a_small_sphere_in_water_um2_per_um3": {"400 to 700 nm": 30, "700 to 1350 nm": 4.1}, "mean_interband_ε2_from_800_to_2500_nm": 16}, "structure": {"cell": {"a": 3.186, "c": 15.716}, "sites": [["Hf", "3a", 0, 0, 0], ["Nb", "3a", 0, 0, 0.4947], ["C", "3a", 0, 0, 0.7489], ["N", "3a", 0, 0, 0.2478]], "relaxed_in": "r²SCAN", "starting_structure": "a calculated one from the Materials Project"}, "ground_state": {"method": "r²SCAN", "program": "dft", "energy_above_hull_meV_per_atom": 51, "magnetic_order": "none"}, "notes_on_the_results": {"notes": ["The free electrons' plasma energy is 6.43 eV (7.1 across c and 4.9 along c). The plasmon is given for light polarised across c, where the crystal conducts best. That polarisation's ε₁ first rises through zero at 2.66 eV, but with an ε₂ of 3.8 that is too damped to count as a plasmon. With such a loss a zero counts only if its width is under a fifth of its energy, and this one's width is 0.69 eV. The lowest zero that is sharp, or has little loss, is the plasmon at 18.64 eV.", "Up to 8 eV, the mean ε₂ of the transitions between bands has local peaks of 28 at 1.7 eV and 12 at 5.5 eV. For light polarised across c, the ε₂ of the transitions between bands is already over 1 at 0.3 eV, the lowest energy that is looked at, so no onset is given. A clear window, in which it stays under 1 just above the plasmon, is looked for only where the plasmon lies under 5 eV.", "At 633 nm, depending on the polarisation, it reflects 73% across c and 68% along c, a contrast of 5 points.", "Between 0.5 and 5 eV, a small sphere of it in water absorbs with its most prominent peak at 2.44 eV, where its cross-section for each volume is 51 μm² per μm³ and ε is −2.7 + 3.9i for the polarisation that absorbs most. The sphere's plasmon needs ε₁ near −3.5 and a small ε₂.", "From 1.10 eV to 1.53 eV the crystal is hyperbolic: ε₁ is negative for one polarisation and positive for another, and in both larger in size than ε₂. The loss matters least at 1.23 eV, where ε is −33 + 8.4i across c and 15 + 3.6i along c. Its lower end is set by the positive ε₁, and just beyond it ε is 4.3 + 4.6i along c. Its upper end is set by the positive ε₁, and just beyond it ε is 44 + 45i along c."]}, "run_times": {"this_property": ["r²SCAN single point with independent-particle optics (4 atoms, 1,372 k-points, 52 bands, k·p interpolation between the k-points): 30 s on 4 vCPUs (Intel Xeon)."]}}